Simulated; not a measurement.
{"formula": "Ag2CuPO4", "space_group": "P1", "property": "refractive index and optical absorption", "method": {"name": "r²SCAN by independent particles, moved to HSE06's gap, without excitons, local fields, phonons or spin–orbit coupling", "program": "dft", "known_error": "In our tests on 54 crystals with direct gaps over 1.2 eV, it missed the refractive index measured below the gap by 3% on average, while Abbe numbers were about a quarter too high, and absorption near the edge was often only half the measured."}, "notes": ["Local fields, which are strong in a molecule or a molecular ion, would lower the index most along its bonds, and can halve the birefringence.", "The onsets share the error of HSE06's gap. In our tests on 80 compounds of Cu or Ag, HSE06 missed the measured gap by 0.35 eV on average, and was usually too narrow.", "Coordinates of k are in the reciprocal axes of the conventional cell.", "The remaining notes are on the crystal's structure and ground state.", "r²SCAN binds monovalent Cu in oxides too weakly against divalent Cu and the metal, by about 0.1 eV for each Cu atom in our test against measurement. So it makes Cu₂O unstable against CuO and Cu, though the real one is stable.", "r²SCAN puts Cu's and Ag's filled d levels too high, so such a compound's gap is typically 0.8 to 1.5 eV too narrow, and can close."], "values": {"refractive_index_at_long_wavelengths": 2.1, "electronic_permittivity": 4.42, "refractive_index_at_589_nm": 2.34, "refractive_index_at_589_nm_by_polarisation": {"at 52° from a": 2.19, "at 18° from c": 2.28, "at 47° from a": 2.53}, "birefringence_at_long_wavelengths": 0.157, "birefringence_at_589_nm": 0.339, "abbe_number": null, "onset_of_direct_absorption_at_1_per_μm_eV": 2.22, "onset_above_band_gap_eV": 0.59, "onset_of_direct_absorption_at_10_per_μm_eV": 2.84, "direct_absorption_at_589_nm_per_μm": 0, "efficiency_of_an_ideal_solar_cell_0.5_μm_thick_by_direct_absorption_percent": 12.2}, "structure": {"cell": {"a": 4.943, "b": 4.941, "c": 5.217, "alpha": 63.92, "beta": 63.77, "gamma": 84.57}, "sites": [["Ag", "1a", 0, 0, 0], ["Ag", "1a", 0.2493, 0.817, 0.4754], ["Cu", "1a", 0.3914, 0.6081, 0.032], ["P", "1a", 0.6972, 0.2441, 0.5153], ["O", "1a", 0.0062, 0.4254, 0.3734], ["O", "1a", 0.4409, 0.3694, 0.7192], ["O", "1a", 0.6313, 0.2416, 0.2531], ["O", "1a", 0.7284, 0.9109, 0.7309]], "relaxed_in": "r²SCAN", "starting_structure": "a calculated one from the Alexandria database"}, "ground_state": {"method": "r²SCAN", "program": "dft", "energy_above_hull_meV_per_atom": 67, "magnetic_order": "none"}, "notes_on_the_results": {"notes": ["Every transition is moved up by 0.98 eV, which makes the least direct gap 2.22 eV, as in HSE06. The band gap in HSE06 is 1.63 eV, and without phonons nothing is absorbed between the two.", "The transition across r²SCAN's least direct gap, at a point near k = (0.15, −0.03, 0.15), is weak: its Kane energy 2|p|²/m is 0.23 eV, as a mean over polarisations. No transition at that point up to 3.0 eV higher has a mean Kane energy of 1 eV.", "The polarisations' onsets lie close together: their spread, from where one reaches 1 per μm to where all do, is 0.02 eV.", "Up to 9 eV, the mean ε₂, smoothed, has a peak of 3.1 at 8.3 eV.", "The mean index rises by 0.0464 from 656 to 486 nm, for an Abbe number of 29.0, which doesn't count, since the crystal absorbs at or near those wavelengths.", "Sunlight (AM1.5G) offers 24.7 mA/cm² above the band gap of 1.63 eV, of which a film 500 nm thick on a mirror, with no reflection at its front, absorbs 10.2 by direct transitions. With only the radiative loss of a perfect absorber with that gap, a film's efficiency would be 12.2%. With so indirect a gap a real film also absorbs with a phonon's help, as silicon does, and could be far more efficient."]}, "run_times": {"this_property": ["HSE06 single point with band energies (8 atoms, 175 k-points, bands at 2 k-points): 26 s on 16 vCPUs (AMD EPYC).", "r²SCAN single point with independent-particle optics, 2 runs (8 atoms, 294 k-points): 53 s (1 k-point for the optics, 11 empty bands) and 4.2 min (24 empty bands) on 4 vCPUs.", "Together these used 27 vCPU-minutes."]}}